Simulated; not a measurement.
{"material": "amorphous Ge₁₀Se₅₇S₃₃", "nominal_atomic_percent": {"Ge": 10.0, "S": 33.0, "Se": 57.0}, "how_its_cells_were_made": "A learned potential (a NEP) cooled 6 melts of about 100 atoms (starting temperature 1200 K) at 0.7 K/ps, under 0.3 GPa, and another, PET-MAD, annealed them. VASP, in r²SCAN+rVV10 without spin, then relaxed each glass's atoms and volume at 0 K. The melts were cooled under a load, which was chosen to bring six trial glasses near their measured densities. So fast a quench leaves more disorder than a real glass has, and the composition may really crystallise or unmix.", "cell": "Number 5 of 6. One cell's values scatter about the glass's.", "atoms_in_the_cell": {"Ge": 10, "S": 33, "Se": 57}, "structure": {"method": "A learned potential's quench, last relaxed in r²SCAN+rVV10 by our DFT code.", "cubic_cell_side_angstrom": 14.314, "positions_angstrom": {"Ge": [[13.12, 7.71, 14.05], [1.2, 6.64, 1.09], [3.61, 1.94, 9.25], [4.08, 6.82, 3.23], [4.84, 3.47, 3.24], [2.85, 0.62, 12.72], [6.12, 5.47, 6.03], [13.47, 8.43, 5.52], [4.3, 1.07, 1.61], [6.1, 0.28, 7.17]], "S": [[12.4, 3.35, 2.85], [11.53, 1.68, 10.45], [3.59, 11.01, 7.04], [11.3, 5.03, 9.73], [12.4, 6.56, 4.94], [11.05, 13.09, 3.04], [11.86, 12.74, 8.44], [11.33, 12.03, 1.41], [8.32, 5.13, 5.51], [1.9, 13.03, 13.5], [13.53, 1.89, 5.63], [0.28, 9.94, 9.6], [2.79, 5.62, 14.23], [5.53, 5.38, 2.3], [9.3, 5.13, 0.23], [1.58, 11.4, 10.24], [2.13, 1.93, 7.58], [5.74, 2.0, 8.52], [12.33, 9.76, 6.92], [0.74, 8.7, 0.28], [1.46, 2.33, 13.08], [2.93, 2.68, 2.33], [4.79, 1.03, 13.76], [13.71, 13.14, 7.67], [9.38, 13.69, 6.09], [1.62, 13.66, 1.12], [3.48, 3.9, 10.35], [8.66, 9.82, 8.52], [9.88, 8.69, 9.69], [13.47, 5.78, 0.77], [6.18, 1.8, 2.56], [3.42, 9.85, 3.83], [7.77, 14.06, 11.87]], "Se": [[4.72, 3.58, 5.57], [3.49, 13.25, 2.27], [11.48, 13.5, 13.95], [11.01, 8.73, 0.14], [1.8, 6.13, 3.34], [8.84, 13.89, 2.96], [11.6, 2.37, 4.69], [4.09, 8.83, 1.93], [6.32, 5.97, 8.27], [7.59, 10.34, 3.7], [9.73, 5.59, 2.32], [8.62, 3.94, 3.71], [13.82, 6.53, 8.31], [7.4, 9.31, 0.13], [12.95, 0.85, 0.2], [2.96, 13.19, 6.9], [12.8, 7.53, 11.69], [8.9, 5.37, 8.98], [3.65, 10.64, 10.31], [7.61, 10.31, 12.41], [8.87, 8.98, 6.46], [13.55, 0.76, 10.54], [8.68, 7.06, 10.58], [11.47, 2.53, 1.08], [8.78, 3.13, 11.42], [14.01, 9.37, 3.42], [11.81, 5.98, 7.0], [8.08, 1.14, 6.09], [4.5, 14.14, 5.45], [8.62, 8.23, 3.03], [6.63, 11.12, 1.69], [1.49, 10.87, 3.7], [5.77, 11.08, 6.82], [10.48, 0.09, 7.98], [10.63, 10.35, 5.66], [9.86, 11.19, 12.44], [0.96, 7.52, 6.75], [0.2, 0.23, 4.61], [4.64, 7.71, 12.07], [10.81, 8.95, 2.51], [6.47, 12.61, 8.45], [4.12, 9.95, 12.51], [3.01, 5.07, 8.53], [1.02, 3.91, 7.98], [12.96, 9.81, 11.07], [8.07, 13.09, 1.01], [4.94, 7.43, 5.34], [2.65, 6.51, 12.22], [9.32, 12.84, 10.86], [7.49, 6.18, 13.81], [0.65, 2.56, 11.02], [8.7, 1.4, 13.0], [6.5, 3.76, 11.31], [6.03, 4.34, 13.52], [3.46, 14.27, 10.56], [11.7, 3.14, 8.74], [13.47, 12.62, 5.51]]}}, "density": {"method": "The volume that VASP's r²SCAN+rVV10 gave after the learned potential's quench.", "known_error": "It was about 4% under the measured density in 32 chalcogenide glasses and films.", "g_per_cm3": 3.56}, "thermal_conductivity": {"method": "Calculated by the harmonic theory of Allen and Feldman, in r²SCAN+rVV10 without spin, by our plane-wave PAW DFT code. That relaxed the cell's atoms again at its volume, to 0.003 eV/Å, and found its force constants by perturbation theory, at 300 eV and Γ. They were interpolated to 4×4×4 wavevectors, with the long-ranged forces of the Born charges. A mode's diffusivity sums its couplings to the others by the heat flux, and we gave that sum's delta function a Gaussian's standard deviation of 0.45 meV, which is four spacings of the lower half of the modes. The modes have Bose–Einstein statistics, and the structure is frozen at every temperature. Anharmonicity, the long free paths of sound waves, any electrons' heat and a film's interfaces are left out.", "known_error": "It usually reads low, and it failed its check on changes. For about 35 chalcogenide glasses and films at room temperature, it gave a median of about 0.75 of the measured value, and 0.6 to 1.15 for eight in ten. Most bulk selenides read about 0.7, as did Ge₂Sb₂Te₅, the best-measured film, while one laboratory's films and two Te-rich glasses mostly read high. It followed the changes among bulk Ge–Ga–Se glasses, but among like tellurides it did worse than assuming none. Other temperatures are unchecked, and many such glasses soften or crystallise below 600 K.", "at_300_k_w_per_m_k": 0.126, "along_x_y_and_z_at_300_k_w_per_m_k": [0.122, 0.13, 0.126], "by_temperature_w_per_m_k": {"100 K": 0.116, "150 K": 0.121, "200 K": 0.124, "250 K": 0.125, "300 K": 0.126, "400 K": 0.126, "500 K": 0.127, "600 K": 0.127}}, "dielectric_response": {"method": "Perturbation theory in r²SCAN+rVV10 by our DFT code, on one shifted k-point, with the ions' part from the harmonic modes at Γ. One soft mode can dominate that part in a cell.", "known_error": "These weren't checked against measurements, and defect levels in a quenched cell's gap can inflate them. In 99 chalcogenide cells the electronic constant was a median 6% above that of a method in VASP, and the static one 9%.", "electronic_dielectric_constant": 6.36, "static_dielectric_constant": 9.11, "mean_born_charges_e": {"Ge": 2.48, "S": -0.68, "Se": -0.04}}, "run_times": ["r²SCAN+rVV10 relaxation, perturbation theory with a field and Allen–Feldman sums in our DFT code (100 atoms): 951 s on 16 vCPUs (AMD EPYC)."]}